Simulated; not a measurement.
{"formula": "YTaO4", "space_group": "I4_1/a", "property": "point defect", "of": {"defect": "Ta on Y's site"}, "method": {"name": "r²SCAN supercell at one k-point, searched from several starting structures in PBEsol, relaxed in VASP, given its energies by single points in our DFT code, corrected for its size, and set against HSE06's band edges", "program": "VASP 6.6.1 for the supercells' structures, with our DFT code for their energies, our DFT code for the band edges and the permittivity, and pydefect 0.10.1 for the correction", "known_error": "This sort of defect wasn't checked systematically, but donors' levels deeper than 0.1 eV were 0.4 eV from measured ones on average, and anion vacancies' 0.6 eV; formation energies were 0.5 eV off for Schottky and Frenkel pairs, nearly all in halides, and a like calculation of neutral oxygen vacancies was 0.8 eV off. All those tests but the oxygen vacancies' had VASP's energies for the supercells, and not our DFT code's. The cells weren't relaxed again in our DFT code, which would usually change the energies only slightly. A capture's relaxation and emission peak are more sensitive to that."}, "notes": ["Charges from +2 to 0 were calculated, in a supercell of 60 atoms whose images lie 9.9 Å apart. There, at one mean-value k-point, away from Γ, VASP relaxed eleven defect structures with PBEsol, and then, with r²SCAN, the best at each charge that the defect held. A relaxation stops, often at its first step in the second functional, once it is predicted to gain under 4 meV more in the first or 8 meV in the second, and that gain is counted. One that runs out of steps may have up to 50 meV left. The size correction (after Kumagai and Oba) uses a static permittivity of 15 to 21 by axis.", "Each charge's spin was chosen at a k-point that splits degenerate levels, and in PBEsol unless another came close there, so a higher one may be the true one. Only the nearest neighbours are listed, so longer bonds may be left out. In such a compound of Ta, HSE06's gap may be too wide as well as too narrow, and the levels' depths err with it. The edges' error also passes into the formation energies of charged states, and of those with a shallow or localised carrier.", "The remaining notes are on the crystal's structure and ground state.", "In a wide-gap oxide of Ti, V, Nb, Ta, Mo or W, the gap in r²SCAN is typically 0 to 15% below the measured edge of absorption, by our tests."], "caution": "Some of these results are doubtful; see the notes after them.", "values": {"host_band_gap_eV": 6.06, "stable_charges": [2, 1, 0], "further_charges_may_be_stable": true, "transition_levels": [{"charges": "+2/+1", "above_valence_band_eV": 4.12, "below_conduction_band_eV": 1.94}, {"charges": "+1/0", "above_valence_band_eV": 5.1, "below_conduction_band_eV": 0.95}], "formation_energy_with_fermi_level_at_valence_band_top_eV": {"+2": -6.88, "+1": -2.76, "0": 2.34}, "formation_energy_with_fermi_level_in_mid_gap_eV": -0.82, "growth_for_these_energies": {"favours_the_defect": "most", "chemical_potentials_from_elements_at_0_K_eV": {"Ta": -0.05, "Y": -3.9}, "in_equilibrium_with": ["solid YTa₃O₉ from the Materials Project", "solid Ta₄O₅ (structure by analogy)"]}, "opposite_growth": {"chemical_potentials_from_elements_at_0_K_eV": {"Ta": -8.74, "Y": -8.14}, "in_equilibrium_with": ["O₂ gas at 1000 K and 1 bar", "solid Y₃TaO₇ from the Materials Project"], "adds_to_formation_energy_eV": 4.46}, "unpaired_electrons": {"+2": 0, "+1": 1, "0": 2}, "capture_of_a_carrier": {"charge_before": 1, "captures": "hole", "zero_phonon_line_eV": 4.11, "relaxation_energy_eV": 0.78, "mean_phonon_energy_meV": 80, "huang_rhys_factor": 9.7, "classical_barrier_to_nonradiative_capture_eV": 3.57, "emission_peak_if_radiative_eV": 3.34, "emission_width_at_300_K_eV": 0.62}}, "structure": {"origin_choice": 2, "cell": {"a": 5.198, "c": 10.96}, "sites": [["Y", "4a", 0, 0.25, 0.125], ["Ta", "4b", 0, 0.25, 0.625], ["O", "16f", 0.1793, 0.0015, 0.7156]], "relaxed_in": "r²SCAN", "starting_structure": "a guess, made by putting other elements into another crystal's structure, and relaxing or resizing it with learned potentials"}, "ground_state": {"method": "r²SCAN", "program": "our DFT code", "energy_above_hull_meV_per_atom": 15, "magnetic_order": "none"}, "notes_on_the_results": {"notes": ["Aligned by the mean electrostatic potential, HSE06's valence-band top lies 0.71 eV below r²SCAN's, and its conduction-band bottom 0.40 eV above r²SCAN's, whose gap is 4.94 eV with the supercell's settings. These values leave out spin–orbit coupling, which narrows the ground state's gap by 0.02 eV. Unless it is said below, a deep level stays put while those edges move, so its depth changes by that edge's shift.", "The formation energies and levels are from single points in our DFT code with r²SCAN, at the same k-point, on the structures that VASP relaxed: the perfect cell's and the defect's at charges of +2, +1 and 0. The elements' energies are our DFT code's too, as the chemical potentials are. The structures, the spins, the orbitals that decide which states count and the relaxation that follows a capture are VASP's. So are r²SCAN's own gap and band edges above, and the energy by which the perfect crystal traps a carrier, which therefore compares only roughly with the energies here.", "At a charge of +2, it has 8 O at 2.06 to 2.22 Å, where Y had 8 O at 2.34 to 2.37 Å. At a charge of +1, with one unpaired electron and 85% of the atoms' spin on one Ta, it has 8 O at 2.16 to 2.22 Å, where Y had 8 O at 2.34 to 2.37 Å. At a charge of 0, with two unpaired electrons and 71% of the atoms' spin on one Ta, it has 8 O at 2.21 to 2.28 Å, where Y had 8 O at 2.34 to 2.37 Å.", "At a charge of +1 the defect can capture a hole from the valence-band top, which frees 4.11 eV. The atoms then move, by 1.4 amu^½ Å in mass-weighted distance, and give 0.78 eV to phonons, so the emission peaks at 3.34 eV. Of that relaxation, 0.34 eV is the correction for the cell's size, mostly for the ions' polarisation beyond it. The motion and its forces are only those within the cell. By the forces that set off that motion, the phonons' mean energy is 80 meV, and so the Huang–Rhys factor is 9.7. That makes the band 0.59 eV wide at half its height in the cold, and 0.62 eV at 300 K. The two states' parabolas cross 3.6 eV up, which is the classical barrier to capture without light. Any error in HSE06's gap passes into these energies. Stiff modes rule the phonons' mean energy, so the Huang–Rhys factor is a lower bound. This isn't the light of a transition within Ta's own d or f shells, which wasn't calculated. The hole is taken from its band's edge, though by this method it first traps itself in this crystal, by 0.48 eV, which would lower the zero-phonon line by as much. In our tests in GaN, this method's emission peaks were 0.15 to 0.9 eV too low.", "Where Ta has a partly filled d or f shell, its levels are less sure, since r²SCAN misplaces such a shell. No run was made at a negative charge, since the search stops where PBEsol shows no level of the defect's own for more electrons, so such a state isn't ruled out.", "O₂ is taken as no richer than at 1000 K and 1 bar, and all else is at 0 K. With the Fermi level less than 3.44 eV above the valence-band top its energy is below zero, so it would form until it had pushed the Fermi level back.", "The remaining notes are on the crystal's structure and ground state.", "The crystal lies 15 meV per atom above another structure of this formula, a measured one (COD 1535553) in space group P2/c."]}, "run_times": {"this_property": ["Our DFT code, r²SCAN single point (12 atoms, 75 k-points): 7 s on 4 vCPUs (Intel Xeon).", "Our DFT code, HSE06 single point with band energies (12 atoms, 32 k-points, bands at 4 k-points): 28 s on 16 vCPUs (Intel Xeon).", "Our DFT code, r²SCAN single point with band energies (12 atoms, 128 k-points, bands at 4 k-points): 9 s on 4 vCPUs (Intel Xeon).", "Our DFT code, r²SCAN DFPT Γ-point phonons, permittivity and Born charges with their ground state (12 atoms, 75 k-points, further k-points of its own for the field's response): 15 s on 16 vCPUs (AMD EPYC).", "pydefect, finite-size charge corrections, 9 runs: 2 to 3 s each on 4 vCPUs, summing to 19 s.", "Our DFT code, r²SCAN single point, 4 runs (60 atoms, 1 k-point): from 18 s to 45 s (spin-polarised, charged cell) on 4 vCPUs (Intel Xeon), summing to 2.1 min.", "Its runs, timed or not, include those on the perfect crystal, and any on an element, but not those behind its hull of competing phases."]}}